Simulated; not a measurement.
{"formula": "Ti3VSe8", "space_group": "R-3m", "property": "electric field gradients and quadrupole couplings", "method": {"name": "r²SCAN+rVV10", "program": "dft", "known_error": "In our tests on 74 crystals, none a known magnet or with a U, 83 quadrupole couplings lay typically 10% from the measured ones, but small ones can be far off, and in four salts with nearly degenerate d orbitals Fe's Mössbauer splittings were mostly 1.6 to 3 times too large."}, "notes": ["The gradients are those of the magnetic state, whose order, uneven filling of the orbitals or slight distortion can give a site a gradient or an asymmetry that the structure's symmetry forbids.", "The remaining notes are on the crystal's structure and ground state.", "Without a U, r²SCAN+rVV10 can turn an insulating sulfide or selenide with moments into a metal, as r²SCAN did GaV₄S₈ in our tests, though most such metals had no gap in HSE06 either.", "r²SCAN+rVV10 can give a metal moments that are too large, or that the real one lacks, and can choose the wrong order."], "caution": "Some of these results are doubtful; see the notes after them.", "values": {"sites": null}, "structure": {"cell": {"a": 6.999, "c": 18.908}, "sites": [["Ti", "9d", 0.5, 0, 0.5], ["V", "3b", 0, 0, 0.5], ["Se", "6c", 0, 0, 0.2486], ["Se", "18h", 0.1654, 0.8346, 0.581]], "relaxed_in": "r²SCAN+rVV10", "starting_structure": "a calculated one from the Alexandria database"}, "ground_state": {"method": "r²SCAN+rVV10", "program": "dft", "energy_above_hull_meV_per_atom": 22, "magnetic_order": "antiferromagnetic", "kind_of_order_is_decided_in_this_method": false}, "notes_on_the_results": {"notes": ["The gradients are for atoms at rest. Vzz is the tensor's principal value of largest size, in 10²¹ V/m², and η its asymmetry. C_Q is the size of eQVzz/h, for ⁵¹V, which has spin 7/2 and Q = −52 mb (Stone, IAEA, INDC(NDS)-0833, 2021). A site's number counts its element's sites in the structure's order. None is given as a value, since a gradient at V didn't settle.", "The gradient at V didn't settle, since its Vzz of about +0.20 changes by 0.13 on a coarser mesh of k-points.", "Vzz at other sites: Ti −2.71, Se1 −6.02, Se2 −6.14.", "At another element's site that isn't called unsure, a coarser mesh of k-points may change the gradient by up to a quarter, or by 0.04 × 10²¹ V/m² where it is small.", "The remaining notes are on the crystal's structure and ground state.", "The magnetic order is undecided, since the lowest states are too close to rank with confidence."]}, "run_times": {"this_property": ["r²SCAN+rVV10 single point with electric field gradients, 2 runs (24 atoms, spin-polarised): 61 s (196 k-points) and 99 s (400 k-points) on 16 vCPUs (AMD EPYC)."]}}